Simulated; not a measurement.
{"material": "amorphous Ti₀.₆Si₀.₄O₁.₄₅N₀.₃₆ on GaN", "family": "amorphous insulators on GaN and silicon carbide", "design": {"channel": "GaN", "host": "Ti", "guest": "Si", "share": 0.4, "nitrogen": 0.2}, "what": "one cell of amorphous Ti₀.₆Si₀.₄O₁.₄₅N₀.₃₆", "formula": "Ti24N14O59Si16", "method": "Quenched from the melt with the learned potential PET-MAD, which also gave the vibrations, and relaxed with its cell in r²SCAN (our DFT code). The gap with vibrations is from one snapshot, so its difference from the gap at rest is noisy. A gap is at Γ. It passes over one filled level for every 20 anions, and up to as many empty ones that are spread over fewer than ten atoms. The optical permittivity is from r²SCAN in VASP.", "check_against_measurements": {"summary": "Barriers for holes were compared with 18 photoemission values from three groups, mostly of simple oxides on GaN. A change of insulator within one group's values was 0.63 eV off, against 1.03 eV for predicting no change, but among the metal oxides alone it was hardly better than predicting no change. Barriers for electrons failed the same check (1.6 eV off, no better than no change), and oxynitrides, the interface's own dipole and the other properties are unchecked.", "properties": {"barrier for holes": {"bar": "missed, with an error in a change of 0.63 eV, where 0.5 was allowed and predicting no change gives 1.03", "least_change_taken_as_resolved": "0.65 eV"}}, "failed": {"barrier for electrons": "an error in a change of 1.63 eV, against a bar of 0.50 and 1.60 for predicting no change"}}, "known_limit": "Against 12 measured cases on GaN and SiC, ten of this method's conduction edges were within about 0.8 eV, as often high as low. MgO's was about 3 eV too low, and that of an oxide of Al and Ti 1.5 eV too high. So a change in the barrier for electrons between insulators was no better than predicting none.", "caveats": ["By our own rule, a cell is partly crystallised if its cations' strongest Bragg peak is over half a perfect crystal's. Glassy ones have 0.15 to 0.4 of it, and some lie between.", "The hybrid's gaps of these glasses can miss those of real films by about 2 eV either way. Silica's is 9.9 eV against a measured 8.9 (Afanas'ev and Stesmans, 2000), and MgO's barriers on GaN are 2.3 eV for holes and 0.1 for electrons, against a measured 1.2 and 2.8 (Supardan and colleagues, 2019)."], "quench_ps": 14.1, "partly_crystallised": false, "density_g_cm3": 2.872, "optical_permittivity_zz": 3.859, "gap_ev": {"r2scan": 2.885, "hse06": 3.91, "dielectric_dependent_pbe0": 4.754, "dielectric_dependent_pbe0_with_vibrations": 4.681}, "cations": {"Si": {"anions_around": 4.062, "median_bond_angstrom": 1.642}, "Ti": {"anions_around": 4.875, "median_bond_angstrom": 1.892}}, "largest_force_left_ev_angstrom": 0.025, "structure_from_learned_potential": {"lattice_angstrom": [[11.634, 0.0, 0.0], [0.0, 11.634, 0.0], [0.0, 0.0, 11.634]], "sites_fractional": [["Ti", 0.8087, 0.6209, 0.1956], ["Si", 0.0309, 0.1115, 0.8884], ["Si", 0.3681, 0.6762, 0.6623], ["Si", 0.6078, 0.4449, 0.2782], ["Ti", 0.5671, 0.8116, 0.2346], ["O", 0.7777, 0.1601, 0.1543], ["O", 0.6256, 0.9471, 0.1906], ["N", 0.4615, 0.2434, 0.4936], ["Ti", 0.1204, 0.8754, 0.6451], ["O", 0.14, 0.0267, 0.6275], ["O", 0.8017, 0.2289, 0.3893], ["O", 0.9626, 0.1961, 0.5509], ["Si", 0.4151, 0.5069, 0.1225], ["O", 0.7172, 0.2389, 0.5972], ["O", 0.7409, 0.3959, 0.7692], ["O", 0.8751, 0.3924, 0.9552], ["O", 0.7415, 0.5845, 0.038], ["O", 0.1574, 0.0187, 0.3461], ["O", 0.4921, 0.8092, 0.3714], ["Si", 0.1689, 0.6806, 0.5166], ["O", 0.3082, 0.201, 0.9024], ["Ti", 0.2696, 0.2857, 0.0283], ["Si", 0.5857, 0.1194, 0.8964], ["Si", 0.3464, 0.1051, 0.8068], ["O", 0.4491, 0.7837, 0.1284], ["O", 0.2157, 0.187, 0.1311], ["Ti", 0.3483, 0.1338, 0.5263], ["N", 0.4078, 0.3637, 0.0846], ["O", 0.4293, 0.5615, 0.6127], ["Si", 0.6562, 0.3035, 0.7048], ["O", 0.5808, 0.7554, 0.9361], ["Ti", 0.7266, 0.7046, 0.9327], ["Ti", 0.9888, 0.0748, 0.6537], ["O", 0.8039, 0.5569, 0.5781], ["O", 0.1623, 0.4778, 0.7973], ["N", 0.3229, 0.9683, 0.213], ["N", 0.2375, 0.7707, 0.2356], ["Ti", 0.4241, 0.7301, 0.9483], ["O", 0.7427, 0.8737, 0.7266], ["Ti", 0.119, 0.6314, 0.8025], ["O", 0.1413, 0.3916, 0.3328], ["Ti", 0.2511, 0.9039, 0.3587], ["O", 0.111, 0.0077, 0.9463], ["Ti", 0.1063, 0.3464, 0.7305], ["Ti", 0.529, 0.2005, 0.3599], ["N", 0.2892, 0.8394, 0.9927], ["O", 0.8142, 0.7829, 0.4835], ["O", 0.9158, 0.7242, 0.1301], ["N", 0.6913, 0.0243, 0.9365], ["Ti", 0.7873, 0.2818, 0.2476], ["Ti", 0.0395, 0.6398, 0.1026], ["O", 0.1381, 0.3741, 0.0203], ["O", 0.8121, 0.041, 0.547], ["O", 0.9899, 0.1898, 0.9981], ["O", 0.407, 0.5873, 0.0096], ["O", 0.1058, 0.6447, 0.9636], ["Ti", 0.0006, 0.4617, 0.2931], ["O", 0.1648, 0.8207, 0.489], ["O", 0.9729, 0.9006, 0.633], ["O", 0.4172, 0.7841, 0.5882], ["O", 0.1287, 0.3436, 0.5558], ["O", 0.689, 0.7131, 0.235], ["O", 0.9589, 0.5059, 0.1246], ["N", 0.5981, 0.3027, 0.2327], ["O", 0.1337, 0.8226, 0.8077], ["O", 0.6286, 0.3777, 0.0091], ["O", 0.6371, 0.0997, 0.4182], ["O", 0.2487, 0.6254, 0.4172], ["Si", 0.9821, 0.333, 0.5443], ["Ti", 0.4683, 0.426, 0.5347], ["Ti", 0.8869, 0.645, 0.4739], ["N", 0.0844, 0.1983, 0.7813], ["O", 0.9415, 0.32, 0.2091], ["N", 0.3725, 0.98, 0.4713], ["O", 0.6315, 0.2142, 0.8074], ["O", 0.3908, 0.6997, 0.7997], ["O", 0.2797, 0.9838, 0.8083], ["Si", 0.2134, 0.3415, 0.4388], ["Ti", 0.6704, 0.062, 0.0929], ["Ti", 0.7515, 0.8934, 0.5729], ["Ti", 0.7382, 0.4544, 0.9317], ["O", 0.9423, 0.4038, 0.4342], ["N", 0.9581, 0.3919, 0.676], ["O", 0.322, 0.4161, 0.4748], ["O", 0.0381, 0.6364, 0.5133], ["N", 0.8974, 0.5948, 0.3266], ["N", 0.218, 0.6759, 0.6532], ["O", 0.3373, 0.1621, 0.6812], ["O", 0.4144, 0.1605, 0.2706], ["O", 0.5353, 0.5272, 0.1925], ["O", 0.5685, 0.4567, 0.411], ["Si", 0.5418, 0.2984, 0.0905], ["Si", 0.472, 0.8742, 0.4965], ["Si", 0.317, 0.8454, 0.1371], ["Ti", 0.8574, 0.5141, 0.7121], ["N", 0.553, 0.1643, 0.0352], ["O", 0.3195, 0.5435, 0.2155], ["O", 0.7449, 0.4569, 0.2482], ["O", 0.601, 0.9046, 0.5419], ["N", 0.9243, 0.0479, 0.808], ["O", 0.8327, 0.8178, 0.9363], ["Si", 0.7436, 0.1508, 0.492], ["Si", 0.201, 0.9102, 0.8977], ["O", 0.5454, 0.3724, 0.6629], ["O", 0.1076, 0.59, 0.2444], ["Si", 0.2367, 0.634, 0.2786], ["Ti", 0.2655, 0.1098, 0.2561], ["Ti", 0.9887, 0.3361, 0.0508], ["Ti", 0.8056, 0.9452, 0.8497], ["O", 0.2415, 0.2055, 0.4206], ["O", 0.4763, 0.0621, 0.8354], ["O", 0.752, 0.5928, 0.8265], ["O", 0.9753, 0.6187, 0.7562]]}, "structure_after_r2scan": {"lattice_angstrom": [[11.673, 0.724, 0.126], [0.724, 11.894, 0.099], [0.126, 0.099, 11.45]], "sites_fractional": [["Ti", 0.7654, 0.607, 0.2048], ["Si", 0.0298, 0.1083, 0.8987], ["Si", 0.3554, 0.6736, 0.661], ["Si", 0.5875, 0.4381, 0.2914], ["Ti", 0.5399, 0.8277, 0.2443], ["O", 0.763, 0.1421, 0.1636], ["O", 0.6309, 0.9306, 0.1888], ["N", 0.4733, 0.2324, 0.4997], ["Ti", 0.1552, 0.8748, 0.6424], ["O", 0.1349, 0.0276, 0.6219], ["O", 0.7679, 0.2242, 0.3887], ["O", 0.9294, 0.1927, 0.548], ["Si", 0.4033, 0.5151, 0.1204], ["O", 0.7237, 0.2424, 0.6122], ["O", 0.7243, 0.4173, 0.7648], ["O", 0.8721, 0.3884, 0.9581], ["O", 0.7074, 0.5702, 0.0488], ["O", 0.1962, 0.0329, 0.3179], ["O", 0.4608, 0.8096, 0.389], ["Si", 0.1582, 0.6877, 0.5007], ["O", 0.3186, 0.2403, 0.8896], ["Ti", 0.2844, 0.2907, 0.0347], ["Si", 0.5926, 0.1354, 0.8961], ["Si", 0.3557, 0.1384, 0.8002], ["O", 0.4667, 0.7596, 0.1282], ["O", 0.2824, 0.1673, 0.1249], ["Ti", 0.3495, 0.1498, 0.5199], ["N", 0.4045, 0.3749, 0.0904], ["O", 0.4219, 0.564, 0.5969], ["Si", 0.658, 0.3132, 0.7176], ["O", 0.5944, 0.7522, 0.9214], ["Ti", 0.7454, 0.7009, 0.9491], ["Ti", 0.9795, 0.0444, 0.6562], ["O", 0.8109, 0.5769, 0.5744], ["O", 0.1679, 0.4481, 0.7848], ["N", 0.3833, 0.9467, 0.2157], ["N", 0.25, 0.7928, 0.233], ["Ti", 0.4447, 0.7209, 0.938], ["O", 0.7396, 0.9273, 0.7111], ["Ti", 0.1178, 0.5963, 0.7859], ["O", 0.1266, 0.4142, 0.3346], ["Ti", 0.2698, 0.903, 0.3571], ["O", 0.1244, 0.0076, 0.9523], ["Ti", 0.1297, 0.3121, 0.7219], ["Ti", 0.5729, 0.1854, 0.3842], ["N", 0.3194, 0.8453, 0.9869], ["O", 0.7979, 0.8109, 0.4742], ["O", 0.8505, 0.6955, 0.0917], ["N", 0.6902, 0.0236, 0.9427], ["Ti", 0.7719, 0.2707, 0.2395], ["Ti", 0.0042, 0.631, 0.0801], ["O", 0.1359, 0.3496, 0.0352], ["O", 0.8534, 0.0271, 0.5525], ["O", 0.9796, 0.179, 0.0141], ["O", 0.4362, 0.5825, 0.0033], ["O", 0.0855, 0.6318, 0.9444], ["Ti", 0.9715, 0.448, 0.2967], ["O", 0.1769, 0.8232, 0.4745], ["O", 0.0042, 0.8844, 0.6557], ["O", 0.3822, 0.7958, 0.6033], ["O", 0.117, 0.2972, 0.5348], ["O", 0.6589, 0.7067, 0.2639], ["O", 0.9748, 0.4895, 0.1279], ["N", 0.5914, 0.3016, 0.2398], ["O", 0.1946, 0.8514, 0.795], ["O", 0.6339, 0.3697, 0.0212], ["O", 0.6737, 0.0777, 0.478], ["O", 0.2206, 0.6235, 0.3881], ["Si", 0.9716, 0.3185, 0.5457], ["Ti", 0.4519, 0.4157, 0.5469], ["Ti", 0.8738, 0.6681, 0.4665], ["N", 0.0873, 0.2014, 0.8058], ["O", 0.9217, 0.3123, 0.2094], ["N", 0.3642, 0.9958, 0.4826], ["O", 0.6593, 0.2294, 0.83], ["O", 0.392, 0.6825, 0.7963], ["O", 0.3115, 0.0194, 0.8287], ["Si", 0.2052, 0.3434, 0.4311], ["Ti", 0.6582, 0.0552, 0.1014], ["Ti", 0.7226, 0.9288, 0.5546], ["Ti", 0.7301, 0.4537, 0.9377], ["O", 0.9203, 0.3844, 0.4326], ["N", 0.9647, 0.3823, 0.6751], ["O", 0.2963, 0.4051, 0.5019], ["O", 0.0239, 0.6701, 0.4985], ["N", 0.8819, 0.5906, 0.3222], ["N", 0.2069, 0.6716, 0.6429], ["O", 0.3044, 0.1914, 0.6755], ["O", 0.4855, 0.1169, 0.2913], ["O", 0.4977, 0.5261, 0.2218], ["O", 0.5569, 0.437, 0.4295], ["Si", 0.5406, 0.3019, 0.0951], ["Si", 0.4519, 0.8744, 0.5149], ["Si", 0.3391, 0.8426, 0.1322], ["Ti", 0.861, 0.5105, 0.7078], ["N", 0.5442, 0.1711, 0.0366], ["O", 0.2789, 0.5665, 0.1709], ["O", 0.7221, 0.4534, 0.2588], ["O", 0.5764, 0.89, 0.5604], ["N", 0.9306, 0.0487, 0.8168], ["O", 0.8386, 0.8098, 0.9039], ["Si", 0.7892, 0.155, 0.5169], ["Si", 0.2354, 0.9311, 0.8945], ["O", 0.5297, 0.3638, 0.6787], ["O", 0.0769, 0.6719, 0.2061], ["Si", 0.2088, 0.6638, 0.2507], ["Ti", 0.3303, 0.0964, 0.2564], ["Ti", 0.9858, 0.3241, 0.0553], ["Ti", 0.8094, 0.9492, 0.8443], ["O", 0.2709, 0.2219, 0.3855], ["O", 0.4953, 0.1098, 0.8044], ["O", 0.7825, 0.5884, 0.8465], ["O", 0.979, 0.6019, 0.7355]]}, "run_times": ["r²SCAN and HSE06 on the channel's crystal in our DFT code (4 atoms): 11 s on 16 vCPUs (Intel Xeon).", "melt, quench and vibrations of the glass with PET-MAD, 6 runs (113 atoms): 1,363 to 2,914 s each on 4 vCPUs (AMD EPYC, Intel Xeon).", "r²SCAN relaxation of the glass in our DFT code, 6 runs (113 atoms): 298 to 844 s each on 16 vCPUs (Intel Xeon).", "levels of the glass in our DFT code, once with HSE06 and twice with dielectric-dependent PBE0, 6 runs (113 atoms): 553 to 2,884 s each on 16 vCPUs (AMD EPYC, Intel Xeon).", "melt and quench of the insulator on the channel with PET-MAD, 10 runs (289 atoms): 1,116 to 4,372 s each on 16 vCPUs (AMD EPYC).", "r²SCAN relaxation of the stack in our DFT code, 10 runs (379 atoms): 285 to 872 s each on 16 vCPUs (AMD EPYC, Intel Xeon)."]}